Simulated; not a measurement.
{"series": "RhO* → Rh* + O*, on the clean faces of conductors", "what_changes": "the face", "about": "These values are gathered from the members' own records, and the series may have further members that aren't given here. A pair of members is compared in the methods that have both. The methods disagree on it if two put it in opposite orders, each by more than any stated margin, and it's otherwise too close to tell if one is within that margin. Signs are counted likewise. A percentage is null where the mean size is within the margin. Agreement between methods doesn't show that they're right.", "quantities": [{"quantity": "the reaction's energy, in eV", "methods_and_checks": ["Plane-wave PAW DFT. rev-vdW-DF2 made the structures and vibrations, from starts that learned potentials proposed, and r²SCAN+rVV10, optB88-vdW and RPBE are single points on those structures. optB88-vdW is close kin to rev-vdW-DF2, so their agreement shows little, and RPBE has no dispersion, so it binds large fragments too weakly. A star marks what is adsorbed. Each fragment is alone in its cell on a clean face, where a film that grows is crowded and rough. Energies are electronic, with no zero-point energy unless they say so. Against 9 binding energies of H, O and small molecules on Ru, Rh and Ir, derived from measurements, the mean absolute error was 0.33 eV (29% of the mean size) in rev-vdW-DF2, 0.49 (43%) in r²SCAN+rVV10, 0.33 (29%) in optB88-vdW and 0.29 (25%) in RPBE. In rev-vdW-DF2, all of them were too strong. RPBE's error is mostly that of NH₃ and two alkanes, which it binds too weakly or not at all. In rev-vdW-DF2, 7 differences between them of over 0.2 eV (0.61 on average) were 25% off, and 100% had the right sign. So rev-vdW-DF2 missed our pass mark (0.2 eV and 25%, with differences under 50% off and 85% right in sign). Trends between faces are barely tested. No measured case had a halogen, a precursor or a large ligand, or was on Mo or a compound. In all 26 whole reactions that were checked against tabulated enthalpies (of metal halides, carbonyls and RuO₄), all four methods put the way from the gaseous precursor to the film too far uphill, by a mean 1.6 to 1.9 eV a molecule (47% to 57% of the mean size). Their spread doesn't show this error, and how it's shared among the steps is unknown."], "members": [{"member": "Rh(100)", "rev-vdW-DF2": -0.13, "r²SCAN+rVV10": -0.12, "optB88-vdW": -0.14, "RPBE": -0.13}, {"member": "Rh(111)", "rev-vdW-DF2": -0.28, "r²SCAN+rVV10": -0.29, "optB88-vdW": -0.28, "RPBE": -0.28}, {"member": "Rh(211)", "rev-vdW-DF2": 0.17, "r²SCAN+rVV10": 0.21, "optB88-vdW": 0.14, "RPBE": 0.08}], "agreement": {"margin": 0.05, "all methods but RPBE": {"on_each_member's_sign": {"agree": 3, "disagree": 0}, "on_each_pair's_order": {"agree": 3, "disagree": 0}}, "all methods": {"on_each_member's_sign": {"agree": 3, "disagree": 0}, "on_each_pair's_order": {"agree": 3, "disagree": 0}}, "r²SCAN+rVV10 against rev-vdW-DF2": {"on_each_member's_sign": {"agree": 3, "disagree": 0}, "on_each_pair's_order": {"agree": 3, "disagree": 0}, "mean_difference": 0.0133, "mean_absolute_difference_as_percent_of_the_mean_size": 10.3, "mean_absolute_difference_in_changes_between_members_as_percent_of_their_mean_size": 11.1}, "optB88-vdW against rev-vdW-DF2": {"on_each_member's_sign": {"agree": 3, "disagree": 0}, "on_each_pair's_order": {"agree": 3, "disagree": 0}, "mean_difference": -0.0133, "mean_absolute_difference_as_percent_of_the_mean_size": 6.9, "mean_absolute_difference_in_changes_between_members_as_percent_of_their_mean_size": 6.7}, "RPBE against rev-vdW-DF2": {"on_each_member's_sign": {"agree": 3, "disagree": 0}, "on_each_pair's_order": {"agree": 3, "disagree": 0}, "mean_difference": -0.03, "mean_absolute_difference_as_percent_of_the_mean_size": 15.5, "mean_absolute_difference_in_changes_between_members_as_percent_of_their_mean_size": 20.0}}}, {"quantity": "the barrier, as the rise from the reactants to the highest of them, the top and the products, in eV", "methods_and_checks": ["Plane-wave PAW DFT. rev-vdW-DF2 made the structures and vibrations, from starts that learned potentials proposed, and r²SCAN+rVV10, optB88-vdW and RPBE are single points on those structures. optB88-vdW is close kin to rev-vdW-DF2, so their agreement shows little, and RPBE has no dispersion, so it binds large fragments too weakly. A star marks what is adsorbed. Each fragment is alone in its cell on a clean face, where a film that grows is crowded and rough. Energies are electronic, with no zero-point energy unless they say so. Against 15 barriers of small molecules on Ru, Rh, Ir and NiAl, derived from measurements (three are those of functionals that match molecular beams, one of them RPBE), the mean absolute error was 0.41 eV (46% of the mean size) in rev-vdW-DF2, 0.50 (55%) in r²SCAN+rVV10, 0.35 (39%) in optB88-vdW and 0.16 (18%) in RPBE. On average rev-vdW-DF2 put the 7 from the gas 0.56 eV (77%) too low, the 5 splittings on the surface 0.29 eV (31%) too low and the 3 recombinations 0.28 eV (22%) too high. In rev-vdW-DF2, 29 differences between them of over 0.2 eV (0.87 on average) were 58% off, and 86% had the right sign. So rev-vdW-DF2 missed our pass mark (0.2 eV and 25%, with differences under 50% off and 85% right in sign). RPBE met it. Trends between faces are barely tested. No measured case had a halogen, a precursor or a large ligand, or was on Mo or a silicide. In all 26 whole reactions that were checked against tabulated enthalpies (of metal halides, carbonyls and RuO₄), all four methods put the way from the gaseous precursor to the film too far uphill, by a mean 1.6 to 1.9 eV a molecule (47% to 57% of the mean size). Their spread doesn't show this error, and how it's shared among the steps is unknown."], "members": [{"member": "Rh(100)", "rev-vdW-DF2": 0.25, "r²SCAN+rVV10": 0.26, "optB88-vdW": 0.24, "RPBE": 0.26}, {"member": "Rh(111)", "rev-vdW-DF2": 0.13, "r²SCAN+rVV10": 0.14, "optB88-vdW": 0.12, "RPBE": 0.13}, {"member": "Rh(211)", "rev-vdW-DF2": 0.64, "r²SCAN+rVV10": 0.69, "optB88-vdW": 0.62, "RPBE": 0.63}], "agreement": {"margin": 0.05, "all methods but RPBE": {"on_each_member's_sign": {"agree": 3, "disagree": 0}, "on_each_pair's_order": {"agree": 3, "disagree": 0}}, "all methods": {"on_each_member's_sign": {"agree": 3, "disagree": 0}, "on_each_pair's_order": {"agree": 3, "disagree": 0}}, "r²SCAN+rVV10 against rev-vdW-DF2": {"on_each_member's_sign": {"agree": 3, "disagree": 0}, "on_each_pair's_order": {"agree": 3, "disagree": 0}, "mean_difference": 0.0233, "mean_absolute_difference_as_percent_of_the_mean_size": 6.9, "mean_absolute_difference_in_changes_between_members_as_percent_of_their_mean_size": 7.8}, "optB88-vdW against rev-vdW-DF2": {"on_each_member's_sign": {"agree": 3, "disagree": 0}, "on_each_pair's_order": {"agree": 3, "disagree": 0}, "mean_difference": -0.0133, "mean_absolute_difference_as_percent_of_the_mean_size": 3.9, "mean_absolute_difference_in_changes_between_members_as_percent_of_their_mean_size": 2.0}, "RPBE against rev-vdW-DF2": {"on_each_member's_sign": {"agree": 3, "disagree": 0}, "on_each_pair's_order": {"agree": 3, "disagree": 0}, "mean_difference": 0.0, "mean_absolute_difference_as_percent_of_the_mean_size": 2.0, "mean_absolute_difference_in_changes_between_members_as_percent_of_their_mean_size": 3.9}}}]}